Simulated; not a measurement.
{"material": "amorphous SiO₂/largely crystalline HfO₂ with an oxide layer of 75% Sn and 25% Mg", "family": "dipole layers between amorphous silica and largely crystalline hafnia", "design": {"dopant": "Sn", "codopant": "Mg", "share": 25}, "added_cations_1e14_per_cm2": {"Mg": 1.81, "Sn": 5.44}, "method": "Learned potentials made this structure. NEP89 quenched the two films, and PET-MAD relaxed them, and then, with every mass set to 25 u, melted the middle of the stack at 5000 K, held it at 3200 K for 4.5 ps, cooled it to 1400 K in 9 ps and then to 100 K, and relaxed it. r²SCAN at 500 eV (PAW, Γ point, dipole correction) then relaxed it for up to 12 steps, towards 0.12 eV/Å. Atoms tagged 0 stayed where the potentials put them, and those tagged 2 moved as one body. The undoped stacks' and crystalline oxides' values were calculated beforehand in the DFT code, with the same PAW files. A threshold shift is the vacuum step of a blank, which is the same stack with a layer of HfO₂, less this stack's.", "check_against_measurements": "This method missed its check: for six elements, differences between mean shifts were 0.32 V off, where 0.25 was allowed and predicting no change gives 0.44. That supports a large change's direction, and not its size. The other quantities are unchecked. No measured shift was compared for Sn.", "limits": "There is no silicon channel, gate metal or fixed charge, and the layer was put at the interface by hand. The potentials have no explicit long-range electrostatics. PET-MAD's energies favour large dipoles more than r²SCAN's do, so it probably exaggerates differences between layers. The slab's free faces can set its gap. The melt's height is fixed by an assumed volume for each oxide, which the added thickness mostly repeats.", "note": "This is one small glass. Its step scatters from glass to glass by 0.6 to 1.2 V, depending on the layer, so only the mean of many is a prediction. A state's shares are as the DFT code divides it among the atoms, and another division would give other shares.", "zero_of_the_shifts": "The blank only adds HfO₂ to HfO₂, which should shift nothing, yet its vacuum step lies 0.26 ± 0.05 V from that of the stack with no layer, for an unknown cause. So the zero of these shifts is unsure by about that much, and those from the blank were mostly more negative than the measured ones. This layer's mean shift is negative from the blank and positive from the stack with no layer, so the calculation doesn't show which way it moves a threshold.", "threshold_shift_of_all_cells_V": {"mean": -0.098, "standard_error": 0.077, "cells": 116, "mean_from_the_stack_with_no_layer": 0.179}, "r2SCAN": {"vacuum_step_hafnia_less_silica_eV": -2.011, "slab_gap_eV": 2.396, "highest_filled_state_shares": {"O": 0.94, "Si": 0.04, "Hf": 0.0, "Sn": 0.0, "Mg": 0.01}, "lowest_empty_state_shares": {"O": 0.57, "Si": 0.04, "Hf": 0.03, "Sn": 0.36, "Mg": 0.0}, "threshold_shift_V": 1.237, "largest_force_left_eV_per_angstrom": 0.095, "dopants": {"Mg": {"effective_coordination_number": 3.54, "oxygen_bond_angstrom": 1.989, "share_of_its_oxygens_on_Si": 0.5, "share_of_its_oxygens_on_Hf": 0.5}, "Sn": {"effective_coordination_number": 4.73, "oxygen_bond_angstrom": 2.017, "share_of_its_oxygens_on_Si": 0.5, "share_of_its_oxygens_on_Hf": 0.54}}, "Si_O_Si_bridges": 39, "oxygens_on_one_Si": 18, "O_O_bonds": 0}, "structure_from_the_learned_potentials": {"cell_angstrom": [10.5, 10.5, 29.0], "elements": "O O O O O O Si O O O O Si O Si O O O O O O Si Si O O O Si O O Si Si O O Si O O O Si Si O O O Si O Si O Si O O O O O Si Si Si O O Si Si O Si O Si O Si O O O Si O O O Si O O O Hf O O O Hf Hf Hf O O O Hf Hf O O O O O O O O O O O Hf O O Hf O Hf O Hf O O Hf Hf O O Hf O O Hf Hf Hf O O O O O Hf Hf Hf O O O O O O Hf O O O Hf Hf O O Hf Hf O O O O Sn O O O Mg Mg O O Sn O Sn Sn O Sn O O O O O Sn", "tags": "1000110101101101010001000110101111010011010010111001100011011011001000101211222212112122121222211111122121122121211221122221211112122112111222121111111111111111111111", "positions_angstrom": [[9.237, 0.495, 14.378], [0.661, 9.747, 8.113], [6.392, 0.08, 5.848], [7.056, 6.276, 7.737], [6.983, 2.929, 11.433], [6.483, 4.529, 9.553], [3.548, 4.322, 8.359], [1.012, 0.655, 16.398], [1.014, 5.761, 5.49], [5.793, 10.397, 14.174], [10.415, 4.774, 16.666], [2.032, 4.522, 5.789], [3.774, 1.353, 16.49], [7.29, 9.42, 9.78], [0.21, 8.219, 5.994], [8.595, 2.094, 9.437], [8.786, 9.761, 6.837], [3.52, 5.341, 9.589], [6.623, 9.384, 8.262], [3.448, 2.837, 9.007], [7.683, 5.137, 8.668], [9.195, 4.348, 15.728], [4.848, 4.446, 7.39], [6.923, 8.059, 5.912], [3.56, 4.6, 5.137], [10.409, 5.717, 9.388], [4.798, 4.252, 11.614], [0.083, 6.417, 7.901], [1.47, 0.046, 9.289], [8.781, 2.547, 7.862], [3.424, 9.623, 12.199], [2.282, 3.638, 11.248], [2.143, 6.813, 13.078], [1.001, 5.821, 13.614], [0.452, 0.403, 5.734], [8.435, 1.062, 12.1], [10.4, 6.648, 6.291], [6.131, 1.59, 6.415], [0.378, 4.13, 9.507], [1.351, 9.459, 10.493], [1.228, 3.154, 5.34], [0.92, 3.031, 10.575], [7.602, 1.926, 6.974], [0.953, 1.858, 6.301], [0.546, 6.625, 10.496], [5.069, 4.354, 5.783], [8.784, 5.743, 9.677], [6.727, 8.21, 10.784], [6.738, 0.406, 10.318], [2.431, 1.623, 6.91], [10.278, 2.245, 7.355], [2.496, 0.904, 15.584], [7.711, 1.638, 10.735], [3.51, 1.493, 8.102], [5.62, 2.829, 5.463], [5.017, 1.381, 7.568], [7.066, 7.325, 12.12], [6.334, 4.394, 11.164], [8.871, 6.285, 5.805], [3.374, 4.818, 11.123], [1.046, 1.539, 9.844], [7.275, 6.494, 6.146], [7.496, 1.153, 16.468], [1.832, 9.565, 12.059], [2.263, 4.556, 7.401], [8.531, 4.134, 7.73], [8.868, 9.333, 9.862], [10.399, 9.663, 6.667], [6.222, 5.468, 5.391], [3.064, 0.186, 8.912], [10.436, 2.902, 11.869], [7.186, 9.444, 6.727], [1.223, 8.118, 12.586], [4.026, 10.297, 23.851], [4.18, 1.592, 20.186], [9.238, 7.91, 19.775], [9.263, 2.65, 21.849], [7.522, 7.857, 23.805], [7.528, 10.3, 23.854], [5.774, 3.898, 23.433], [5.772, 3.039, 19.753], [7.525, 1.24, 22.328], [6.462, 2.651, 14.457], [7.852, 4.028, 16.631], [4.024, 2.604, 23.801], [0.656, 0.366, 18.563], [4.029, 6.484, 22.328], [9.276, 0.12, 22.04], [1.542, 7.287, 17.999], [4.023, 5.048, 23.859], [0.433, 9.268, 19.772], [2.269, 2.644, 21.848], [0.529, 5.044, 23.863], [9.27, 7.898, 21.848], [5.778, 0.121, 22.036], [7.612, 1.44, 20.097], [5.809, 1.707, 18.2], [3.964, 9.369, 19.915], [2.379, 3.221, 19.786], [7.528, 6.769, 20.29], [0.418, 4.066, 19.751], [5.778, 9.149, 23.426], [5.771, 2.648, 21.845], [2.245, 8.144, 16.226], [7.524, 5.049, 23.863], [9.285, 2.864, 19.795], [5.712, 9.672, 18.151], [0.519, 2.602, 23.804], [9.272, 3.899, 23.438], [5.766, 8.168, 19.681], [5.777, 5.368, 22.044], [4.177, 4.184, 19.993], [7.525, 6.488, 22.333], [3.872, 6.843, 19.973], [5.897, 6.759, 18.296], [2.279, 9.146, 23.426], [0.529, 6.482, 22.331], [7.397, 0.242, 18.424], [3.13, 7.499, 14.209], [2.285, 7.893, 21.841], [7.518, 2.606, 23.806], [4.032, 7.855, 23.799], [9.277, 5.372, 22.051], [2.243, 8.217, 19.703], [4.025, 1.235, 22.326], [0.523, 5.608, 18.348], [0.547, 6.74, 20.243], [9.303, 10.145, 17.707], [7.644, 9.197, 19.697], [0.534, 7.852, 23.798], [2.403, 4.678, 18.285], [2.277, 5.366, 22.041], [9.276, 9.151, 23.431], [0.319, 1.438, 20.267], [9.192, 6.573, 18.297], [0.527, 10.293, 23.857], [6.243, 2.805, 16.404], [4.025, 0.425, 18.472], [5.991, 7.725, 13.263], [2.274, 0.118, 22.037], [0.524, 1.234, 22.331], [2.275, 3.898, 23.434], [2.972, 9.851, 15.114], [5.778, 7.897, 21.841], [0.889, 0.162, 12.661], [8.692, 7.645, 12.57], [0.209, 1.798, 13.444], [2.266, 1.655, 18.604], [1.978, 1.907, 14.418], [5.394, 4.157, 17.686], [10.083, 8.235, 10.815], [7.465, 5.601, 18.436], [8.769, 5.497, 14.677], [3.089, 6.145, 11.99], [4.161, 5.689, 18.207], [9.762, 2.087, 18.014], [9.914, 6.944, 14.041], [9.507, 1.154, 16.241], [9.663, 2.902, 15.007], [7.311, 1.025, 13.749], [7.595, 3.981, 19.549], [2.39, 9.608, 17.943], [0.416, 7.925, 15.417], [3.672, 6.896, 16.693], [6.969, 5.707, 11.877], [4.511, 8.984, 13.716]]}, "structure_after_r2SCAN": {"cell_angstrom": [10.5, 10.5, 29.0], "elements": "O O O O O O Si O O O O Si O Si O O O O O O Si Si O O O Si O O Si Si O O Si O O O Si Si O O O Si O Si O Si O O O O O Si Si Si O O Si Si O Si O Si O Si O O O Si O O O Si O O O Hf O O O Hf Hf Hf O O O Hf Hf O O O O O O O O O O O Hf O O Hf O Hf O Hf O O Hf Hf O O Hf O O Hf Hf Hf O O O O O Hf Hf Hf O O O O O O Hf O O O Hf Hf O O Hf Hf O O O O Sn O O O Mg Mg O O Sn O Sn Sn O Sn O O O O O Sn", "tags": "1000110101101101010001000110101111010011010010111001100011011011001000101211222212112122121222211111122121122121211221122221211112122112111222121111111111111111111111", "positions_angstrom": [[9.185, 0.479, 14.392], [0.661, 9.747, 8.113], [6.392, 0.08, 5.848], [7.056, 6.276, 7.737], [6.988, 2.906, 11.435], [6.492, 4.51, 9.551], [3.548, 4.322, 8.359], [0.97, 0.642, 16.396], [1.014, 5.761, 5.49], [5.8, 10.355, 14.15], [10.357, 4.765, 16.704], [2.032, 4.522, 5.789], [3.722, 1.361, 16.491], [7.285, 9.406, 9.779], [0.21, 8.219, 5.994], [8.596, 2.079, 9.434], [8.786, 9.761, 6.837], [3.521, 5.336, 9.596], [6.623, 9.384, 8.262], [3.448, 2.837, 9.007], [7.683, 5.137, 8.668], [9.166, 4.323, 15.732], [4.848, 4.446, 7.39], [6.923, 8.059, 5.912], [3.56, 4.6, 5.137], [10.407, 5.712, 9.383], [4.794, 4.205, 11.598], [0.083, 6.417, 7.901], [1.472, 0.046, 9.286], [8.781, 2.547, 7.862], [3.412, 9.63, 12.21], [2.272, 3.628, 11.251], [2.152, 6.785, 13.079], [1.013, 5.793, 13.624], [0.452, 0.403, 5.734], [8.444, 1.051, 12.102], [10.4, 6.648, 6.291], [6.131, 1.59, 6.415], [0.358, 4.12, 9.514], [1.343, 9.472, 10.501], [1.228, 3.154, 5.34], [0.909, 3.026, 10.577], [7.602, 1.926, 6.974], [0.953, 1.858, 6.301], [0.552, 6.614, 10.492], [5.069, 4.354, 5.783], [8.782, 5.752, 9.677], [6.724, 8.191, 10.778], [6.737, 0.386, 10.332], [2.431, 1.623, 6.91], [10.278, 2.245, 7.355], [2.453, 0.897, 15.579], [7.716, 1.622, 10.725], [3.51, 1.493, 8.102], [5.62, 2.829, 5.463], [5.017, 1.381, 7.568], [7.053, 7.3, 12.111], [6.33, 4.366, 11.157], [8.871, 6.285, 5.805], [3.375, 4.797, 11.123], [1.042, 1.536, 9.85], [7.275, 6.494, 6.146], [7.458, 1.177, 16.481], [1.819, 9.545, 12.064], [2.263, 4.556, 7.401], [8.531, 4.134, 7.73], [8.862, 9.326, 9.86], [10.399, 9.663, 6.667], [6.222, 5.468, 5.391], [3.064, 0.186, 8.912], [10.433, 2.885, 11.88], [7.186, 9.444, 6.727], [1.238, 8.083, 12.57], [3.976, 10.367, 23.855], [4.137, 1.64, 20.182], [9.2, 7.977, 19.777], [9.213, 2.721, 21.854], [7.473, 7.927, 23.81], [7.478, 10.37, 23.858], [5.724, 3.968, 23.438], [5.722, 3.081, 19.75], [7.475, 1.31, 22.333], [6.425, 2.624, 14.445], [7.804, 4.021, 16.61], [3.974, 2.674, 23.805], [0.615, 0.4, 18.573], [3.979, 6.555, 22.332], [9.226, 0.191, 22.044], [1.48, 7.335, 17.991], [3.973, 5.118, 23.863], [0.401, 9.322, 19.798], [2.219, 2.714, 21.853], [0.479, 5.114, 23.868], [9.221, 7.968, 21.852], [5.728, 0.192, 22.041], [7.557, 1.49, 20.108], [5.774, 1.74, 18.196], [3.924, 9.411, 19.922], [2.311, 3.256, 19.789], [7.49, 6.831, 20.291], [0.353, 4.112, 19.751], [5.728, 9.22, 23.43], [5.722, 2.718, 21.85], [2.207, 8.154, 16.224], [7.474, 5.119, 23.867], [9.23, 2.905, 19.795], [5.677, 9.705, 18.161], [0.469, 2.672, 23.808], [9.223, 3.969, 23.442], [5.729, 8.214, 19.685], [5.727, 5.439, 22.048], [4.121, 4.222, 19.988], [7.476, 6.558, 22.338], [3.812, 6.877, 19.982], [5.844, 6.781, 18.329], [2.229, 9.217, 23.431], [0.48, 6.552, 22.335], [7.353, 0.285, 18.436], [3.125, 7.487, 14.219], [2.235, 7.964, 21.846], [7.468, 2.676, 23.811], [3.983, 7.925, 23.803], [9.227, 5.442, 22.056], [2.204, 8.256, 19.703], [3.975, 1.306, 22.33], [0.472, 5.654, 18.355], [0.499, 6.79, 20.242], [9.261, 10.142, 17.721], [7.598, 9.251, 19.716], [0.484, 7.923, 23.802], [2.346, 4.721, 18.301], [2.227, 5.436, 22.045], [9.226, 9.221, 23.436], [0.288, 1.504, 20.267], [9.151, 6.638, 18.3], [0.477, 10.364, 23.861], [6.19, 2.823, 16.388], [3.983, 0.462, 18.472], [5.965, 7.701, 13.247], [2.224, 0.188, 22.042], [0.475, 1.304, 22.335], [2.225, 3.968, 23.438], [2.95, 9.847, 15.128], [5.728, 7.967, 21.846], [0.851, 0.092, 12.723], [8.673, 7.61, 12.572], [0.171, 1.759, 13.439], [2.22, 1.699, 18.599], [1.936, 1.897, 14.412], [5.326, 4.17, 17.677], [10.083, 8.224, 10.791], [7.437, 5.659, 18.445], [8.772, 5.462, 14.66], [3.113, 6.114, 12.012], [4.115, 5.707, 18.227], [9.699, 2.088, 18.024], [9.916, 6.901, 14.017], [9.463, 1.139, 16.249], [9.648, 2.879, 15.027], [7.285, 1.021, 13.721], [7.546, 4.025, 19.544], [2.353, 9.643, 17.96], [0.388, 7.905, 15.398], [3.631, 6.915, 16.716], [6.951, 5.683, 11.876], [4.499, 8.962, 13.703]]}, "run_times": ["melt and quench of 2 cells with the learned potential PET-MAD, 64 runs (166 atoms): 2,126 to 6,181 s each on 4 vCPUs (AMD EPYC, Intel Xeon).", "r²SCAN relaxation, 127 runs (166 atoms): 137 to 1,280 s each on 16 vCPUs (AMD EPYC, Intel Xeon).", "HSE06 single point, 4 runs (166 atoms): 487 to 764 s each on 16 vCPUs (AMD EPYC, Intel Xeon)."]}